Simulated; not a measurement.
{"capacitor": "A film of polar (Pca2₁) Hf₀.₅Zr₀.₅O₂ (001), 8 cation planes thick, at the polar bulk's lattice, between W(110) electrodes, with Ti in place of all the outermost cations at the top face", "model": "It's a periodic stack at 0 K, which starts as one domain with abrupt, coherent interfaces, though the search may move their outermost anions. One slab of the electrode joins the film's top to the next image's bottom, which shorts the capacitor. The cell's area is 79.2 Å², each plane has 6 of the film's cations, and the electrodes are strained onto it. The alloy is one ordered arrangement, with the same composition in every layer, so its gap can differ from a random alloy's. Unless a change is named, the film starts stoichiometric, with each face ending in half of a plane of O, one for each outermost cation. Polarisation is counted from the cubic fluorite's, with every O kept between its two planes of cations.", "method": "Plane-wave PAW DFT in VASP 6.6.1 at 520 eV, with 2 irreducible k-points, Gaussian smearing of 0.15 eV and no spin. For each face the learned potential PET-MAD proposed structures, from a basin-hopping search of the registry and the outermost atoms' places, at one orientation of the electrode. Where it found several low ones, they were ranked by three DFT steps each, in a film of 6 cation planes whose middle was held as in the bulk. The whole stack's atoms and its third cell vector were then relaxed in r²SCAN+rVV10, with PET-MAD proposing the steps. Every other method is a single point on that structure. A barrier is the distance from the Fermi level to the film's band edge, extrapolated to its outermost cations along the straight line of the electrostatic potential at its middle's atoms, whose slope is the field. In a polar (001) fluorite that line is fitted with a tail from each face, which falls to 31% a plane, so its field is the one that the middle would have without the faces' distortions. r²SCAN+rVV10's edges are those of a crystal that repeats the film's middle, on a Γ-centred mesh and without spin–orbit coupling. Each other method's edges are those, moved by its difference from r²SCAN+rVV10 in the bulk. r²SCAN+rVV10, PBEsol, LDA and RPBE, whose gaps are too small, are each self-consistent in the whole stack, as is TASK, whose gap is wider. The values with HSE06's edges keep r²SCAN+rVV10's potential and Fermi level in the stack. The polarisation is the Berry phase of the crystal that repeats the middle, and the displacement field adds the electrons' response to the film's field, by PBEsol's optical permittivity. A layer's offset is null where it lacks a fifth or more of the bulk's anions. A contact is a pair within 1.2 times the sum of its covalent radii, and isn't a bond where anions lie between two metals.", "known_errors": "These ideal interfaces miss our marks against measured ones, which are rough, oxidised and full of defects. Our 52 barriers with HSE06's edges are a mean of 0.6 eV (28%) off, counting three that we couldn't calculate as wholly wrong, and their changes between electrodes 0.47 eV (94%), with 71% of signs right. In GaN the Fermi level always came out too near the valence band, by up to 1.2 eV. In our own tests, HSE06 in the whole stack differed from its edges alone by a mean of 0.15 eV, and by up to 0.7 (25%). An electrode twice as thick moved two stacks' barriers by up to 0.07 eV (3%), and Quantum ESPRESSO matched VASP's PBEsol barriers to a mean of 0.01 eV (under 1%). The barriers' changes on switching also miss our mark. Eight are a mean of 0.7 eV (130%) from measured ones, which is worse than guessing no change. SrRuO₃'s screening length on BaTiO₃ is 2.1 and 3.4 times two measured ones. An electrode twice as thick moved two stacks' changes by 0.05 eV (14 and 10%). The four built-in voltages that we checked against measurements were a mean of 1.3 V (about 190%) off, and two had the wrong sign. These energies have no measured values to be checked against. Faces of nearly the same energy can have very different barriers, and the search can miss a lower one. Between HfO₂, Hf₀.₅Zr₀.₅O₂ and ZrO₂ on one electrode, beyond the usual shift between those films, 30% of the barriers differed by over 0.25 eV (14% of their mean), and the worst by 2.5 eV, which can reverse the change on switching. So such a difference may come from the face that was found, and not from the film or electrode.", "numerical_checks": {"polarised_upwards": "The relaxation took 6 DFT points, and left a largest force of 0.027 eV/Å. With the faces' tails fitted, r²SCAN+rVV10's voltage across the film, as the top's barrier less the bottom's, is 0.59 V, where a plain line gives 0.30. A single point with spin, repeated with a tighter tolerance as it hadn't settled, ended with no moment over 0.05 µB. A finer k-mesh moves PBEsol's barriers by up to 0.008 eV (0.2% of its gap), and the voltage across the film from 0.527 to 0.525 V (by 0%).", "polarised_downwards": "The relaxation took 16 DFT points, and left a largest force of 0.026 eV/Å. With the faces' tails fitted, r²SCAN+rVV10's voltage across the film, as the top's barrier less the bottom's, is -0.27 V, where a plain line gives -0.17. A single point with spin ended with no moment over 0.05 µB. A finer k-mesh moves PBEsol's barriers by up to 0.017 eV (0.4% of its gap), and the voltage across the film from -0.220 to -0.240 V (by 9%)."}, "the_film's_bulk": {"lattice": "stress-free", "atoms_in_its_cell": 12, "that_cell's_r²SCAN+rVV10_edges_A": [5.245, 5.035, 5.057], "angles_deg": [90.0, 90.0, 90.0], "gaps_eV": {"r²SCAN+rVV10": 4.59, "PBEsol": 4.03, "LDA": 3.97, "RPBE": 4.14, "TASK": 5.33, "HSE06": 5.75}, "the_polar_phase's_r²SCAN+rVV10_polarisation_across_the_film_uC_per_cm2": 54.7, "its_PBEsol_optical_permittivity": 5.22}, "the_electrodes": {"crystal": "bcc W", "face": "W(110)", "r²SCAN+rVV10_bulk_a_b_c_A": [3.153, 3.153, 3.153], "principal_strains_to_fit_the_film_percent": [2.1, 0.3], "atomic_planes": 5, "atoms_in_its_first_plane": {"W": 11}}, "on_switching": {"about": "Each polarity has its own lowest interfaces, so these include any change in their bonding or registry, which a real electrode may not follow. The effective screening length is ε₀ times the barrier's change over the displacement field's, and is negative where that bonding outweighs the imperfect screening.", "the_bottom_electrode": {"electron_barrier_with_the_polarisation_pointing_away_less_towards_it_eV": {"r²SCAN+rVV10": -0.49, "PBEsol": -0.43, "LDA": -0.43, "RPBE": -0.46, "TASK": -0.5, "the_methods_agree_in_sign": "yes", "PBEsol_on_a_finer_k-mesh": -0.44}, "r²SCAN+rVV10_effective_screening_length_A": -0.036}, "the_top_electrode": {"electron_barrier_with_the_polarisation_pointing_away_less_towards_it_eV": {"r²SCAN+rVV10": -0.36, "PBEsol": -0.32, "LDA": -0.31, "RPBE": -0.33, "TASK": -0.43, "the_methods_agree_in_sign": "yes", "PBEsol_on_a_finer_k-mesh": -0.33}, "r²SCAN+rVV10_effective_screening_length_A": -0.027}, "built-in_voltage_as_the_top's_electron_barrier_less_the_bottom's_interpolated_to_no_displacement_field_V": {"r²SCAN+rVV10": 0.15, "PBEsol": 0.14, "LDA": 0.16, "RPBE": 0.15, "TASK": 0.2, "the_methods_agree_in_sign": "yes"}, "mean_of_the_two_electron_barriers_upwards_less_downwards_eV": {"r²SCAN+rVV10": -0.06, "PBEsol": -0.06, "LDA": -0.06, "RPBE": -0.06, "TASK": -0.04, "the_methods_agree_in_sign": "too close to tell"}, "energy_polarised_upwards_less_downwards_J_per_m2": {"r²SCAN+rVV10": -0.62, "PBEsol": -0.54, "LDA": -0.6, "RPBE": -0.38, "the_methods_agree_in_sign": "yes", "PBEsol_on_a_finer_k-mesh": -0.54}, "r²SCAN+rVV10_voltage_on_the_top_electrode_that_would_make_both_equally_stable_to_first_order_V": 0.52}, "what_the_change_does": {"about": "These are against the same capacitor with no change. The changed face was searched afresh, so they include any change in its reconstruction or registry, which can outweigh a small change's own effect.", "without_the_change": "It stays polar, with 107% of the bulk's polarisation across its middle.", "polarised_upwards": {"outcome": "It stays polar, with 109% of the bulk's polarisation across its middle.", "shift_of_the_top's_electron_barrier_eV": {"r²SCAN+rVV10": 0.13, "PBEsol": 0.12, "LDA": 0.14, "RPBE": 0.13, "TASK": 0.21, "the_methods_agree_in_sign": "yes"}}, "polarised_downwards": {"outcome": "It stays polar, with 103% of the bulk's polarisation across its middle.", "shift_of_the_top's_electron_barrier_eV": {"r²SCAN+rVV10": 0.24, "PBEsol": 0.25, "LDA": 0.26, "RPBE": 0.26, "TASK": 0.3, "the_methods_agree_in_sign": "yes"}}}, "polarised_upwards": {"outcome": "It stays polar, with 109% of the bulk's polarisation across its middle.", "between_the_outermost_cation_planes_A": 17.39, "barriers_at_the_bottom_and_top_eV": {"HSE06's edges on r²SCAN+rVV10's line-up": {"for_electrons": [2.01, 2.59], "for_holes": [3.78, 3.19]}, "r²SCAN+rVV10": {"for_electrons": [1.58, 2.17], "for_holes": [3.04, 2.46]}, "PBEsol": {"for_electrons": [1.34, 1.86], "for_holes": [2.72, 2.19]}, "LDA": {"for_electrons": [1.28, 1.82], "for_holes": [2.73, 2.18]}, "RPBE": {"for_electrons": [1.4, 1.95], "for_holes": [2.77, 2.22]}, "TASK": {"for_electrons": [1.92, 2.6], "for_holes": [3.43, 2.75]}, "PBEsol_on_a_finer_k-mesh": {"for_electrons": [1.34, 1.87], "for_holes": [2.71, 2.19]}}, "upward_field_in_the_film_MV_per_cm": {"r²SCAN+rVV10": 3.4, "PBEsol": 3.0, "LDA": 3.1, "RPBE": 3.2, "TASK": 3.9}, "r²SCAN+rVV10_in_the_middle": {"upward_polarisation_of_its_structure_at_no_field_uC_per_cm2": 59.7, "upward_displacement_field_uC_per_cm2": 61.3, "strain_across_the_film_percent": -0.4}, "r²SCAN+rVV10_cation_planes_from_the_bottom": {"height_A": [0.0, 2.5, 5.03, 7.56, 10.08, 12.59, 15.08, 17.39], "cations'_offset_above_their_layer's_anions_A": [null, 0.3, 0.31, 0.31, 0.32, 0.33, 0.33, null], "that_offset_in_the_bulk_A": [0.29, 0.29, 0.29, 0.29, 0.29, 0.29, 0.29, 0.29], "states_at_the_Fermi_level_per_eV_and_cation": [0.1, 0.0057, 0.00028, 2.4e-05, 7.9e-05, 0.001, 0.01, 0.35], "cations'_mean_Bader_charge_e": [2.45, 2.67, 2.67, 2.67, 2.67, 2.67, 2.66, 1.94]}, "r²SCAN+rVV10_interfaces": {"bottom": {"outermost_cations_to_the_electrode's_first_plane_A": 2.81, "that_plane's_buckling_A": 0.22, "outermost_non-metals'_heights_beyond_those_cations_A": {"O": [1.15, 1.21, 1.23, 1.39, 1.4, 1.5]}, "contacts_from_the_film_to_the_electrode": [{"pair": "O–W", "per_nm2": 18.9, "shortest_and_mean_A": [2.06, 2.18]}, {"pair": "Hf–W", "per_nm2": 15.1, "shortest_and_mean_A": [2.95, 3.52]}, {"pair": "Zr–W", "per_nm2": 13.9, "shortest_and_mean_A": [2.95, 3.42]}], "Bader_charge_of_the_electrode's_nearer_half_e_per_nm2": 3.26, "outermost_non-metals'_mean_Bader_charges_e": {"O": -1.25}, "search": "PET-MAD relaxed 192 structures, and DFT tried 4. In J/m² over the chosen one they had 0.00, 0.04, 0.20, 0.16 in r²SCAN+rVV10, roughly, and 0.00, 0.04, 0.13, 0.14 on PET-MAD."}, "top": {"outermost_cations_to_the_electrode's_first_plane_A": 2.41, "that_plane's_buckling_A": 0.36, "outermost_non-metals'_heights_beyond_those_cations_A": {"O": [0.18, 0.24, 0.37, 0.69, 0.74, 1.17]}, "contacts_from_the_film_to_the_electrode": [{"pair": "O–W", "per_nm2": 12.6, "shortest_and_mean_A": [2.03, 2.13]}, {"pair": "Ti–W", "per_nm2": 29.0, "shortest_and_mean_A": [2.63, 3.14]}], "the_film_is_reconstructed_here": "Its atoms under the outermost cations lie up to 0.5 Å from the bulk's sites.", "Bader_charge_of_the_electrode's_nearer_half_e_per_nm2": 1.43, "outermost_non-metals'_mean_Bader_charges_e": {"O": -1.2}, "search": "PET-MAD relaxed 192 structures, and DFT tried 4. In J/m² over the chosen one they had 0.00, 0.03, 0.13, 0.13 in r²SCAN+rVV10, roughly, and 0.00, 0.03, 0.08, 0.10 on PET-MAD."}}, "r²SCAN+rVV10_structure": {"formula": "O96Hf21Zr21Ti6W55", "cell_A": [[5.245, 0.0, 0.0], [0.005, 15.105, 0.0], [2.314, -2.853, 31.39]], "only_these_atoms_are_printed": "those from 0.7 Å inside the outermost cations' planes to 3.7 Å outside", "atoms_x_y_z_A": "W 3.42 3.07 -2.93; W 0.65 4.58 -2.92; W 2.12 11.36 -2.92; W 3.90 0.50 -2.86; W 4.95 10.06 -2.86; W 0.98 1.79 -2.75; W 1.54 14.27 -2.75; W 2.46 8.53 -2.75; W 3.00 5.82 -2.73; W 4.41 12.69 -2.71; W 0.03 7.14 -2.71; O 1.36 9.99 -1.50; O 4.20 8.73 -1.40; O 3.36 14.20 -1.39; O 0.69 3.36 -1.23; O 3.29 4.23 -1.21; O 0.59 13.38 -1.15; Zr 2.43 12.66 -0.05; Hf 5.04 4.91 -0.04; Zr 2.41 2.61 -0.03; Hf 5.07 15.05 -0.01; Zr 2.54 7.53 0.03; Hf 5.11 10.02 0.09; O 0.76 6.61 0.61; O 3.39 10.99 0.65; O 3.38 0.94 0.67; Ti 0.32 2.67 17.18; Ti 2.87 5.21 17.38; Ti 2.68 14.82 17.42; Ti 0.17 7.72 17.43; Ti 5.23 12.65 17.44; Ti 2.77 9.88 17.46; O 1.97 6.87 17.57; O 4.65 5.93 17.62; O 4.05 11.22 17.76; O 1.70 1.23 18.07; O 1.41 11.34 18.12; O 4.56 1.83 18.56; W 1.97 7.20 19.64; W 4.74 5.78 19.68; W 0.58 0.26 19.69; W 1.17 12.67 19.79; W 3.94 11.31 19.79; W 1.41 9.92 19.79; W 2.86 1.74 19.79; W 3.51 13.99 19.85; W 4.31 8.57 19.85; W 2.38 4.45 19.90; W 0.02 3.16 19.99"}}, "polarised_downwards": {"outcome": "It stays polar, with 103% of the bulk's polarisation across its middle.", "between_the_outermost_cation_planes_A": 17.53, "barriers_at_the_bottom_and_top_eV": {"HSE06's edges on r²SCAN+rVV10's line-up": {"for_electrons": [2.49, 2.23], "for_holes": [3.31, 3.58]}, "r²SCAN+rVV10": {"for_electrons": [2.07, 1.81], "for_holes": [2.58, 2.84]}, "PBEsol": {"for_electrons": [1.77, 1.55], "for_holes": [2.31, 2.53]}, "LDA": {"for_electrons": [1.71, 1.51], "for_holes": [2.32, 2.51]}, "RPBE": {"for_electrons": [1.86, 1.62], "for_holes": [2.33, 2.57]}, "TASK": {"for_electrons": [2.43, 2.18], "for_holes": [2.95, 3.2]}, "PBEsol_on_a_finer_k-mesh": {"for_electrons": [1.78, 1.54], "for_holes": [2.3, 2.54]}}, "upward_field_in_the_film_MV_per_cm": {"r²SCAN+rVV10": -1.5, "PBEsol": -1.3, "LDA": -1.1, "RPBE": -1.3, "TASK": -1.4}, "r²SCAN+rVV10_in_the_middle": {"upward_polarisation_of_its_structure_at_no_field_uC_per_cm2": -56.6, "upward_displacement_field_uC_per_cm2": -57.3, "strain_across_the_film_percent": -0.3}, "r²SCAN+rVV10_cation_planes_from_the_bottom": {"height_A": [0.0, 2.49, 5.0, 7.52, 10.04, 12.57, 15.09, 17.53], "cations'_offset_above_their_layer's_anions_A": [null, -0.31, -0.31, -0.3, -0.3, -0.29, -0.28, null], "that_offset_in_the_bulk_A": [-0.29, -0.29, -0.29, -0.29, -0.29, -0.29, -0.29, -0.29], "states_at_the_Fermi_level_per_eV_and_cation": [0.21, 0.0077, 0.00057, 4.7e-05, 2.7e-05, 0.0004, 0.0079, 0.29], "nearest_phase_of_each_pair_of_neighbouring_layers": ["polar downwards", "polar downwards", "polar downwards", "polar downwards", "polar downwards", "polar downwards", "polar downwards, but distorted"], "cations'_mean_Bader_charge_e": [2.29, 2.66, 2.67, 2.67, 2.67, 2.67, 2.67, 2.08]}, "r²SCAN+rVV10_interfaces": {"bottom": {"outermost_cations_to_the_electrode's_first_plane_A": 2.56, "that_plane's_buckling_A": 0.33, "outermost_non-metals'_heights_beyond_those_cations_A": {"O": [0.31, 0.35, 0.43, 0.46, 0.52, 0.91]}, "contacts_from_the_film_to_the_electrode": [{"pair": "O–W", "per_nm2": 8.8, "shortest_and_mean_A": [2.02, 2.09]}, {"pair": "Zr–W", "per_nm2": 15.1, "shortest_and_mean_A": [2.83, 3.26]}, {"pair": "Hf–W", "per_nm2": 15.1, "shortest_and_mean_A": [2.85, 3.3]}], "Bader_charge_of_the_electrode's_nearer_half_e_per_nm2": -0.07, "outermost_non-metals'_mean_Bader_charges_e": {"O": -1.26}, "search": "PET-MAD relaxed 192 structures, and DFT tried 4. In J/m² over the chosen one they had 0.00, 0.08, 0.11, 0.12 in r²SCAN+rVV10, roughly, and 0.00, 0.07, 0.09, 0.11 on PET-MAD."}, "top": {"outermost_cations_to_the_electrode's_first_plane_A": 2.8, "that_plane's_buckling_A": 0.2, "outermost_non-metals'_heights_beyond_those_cations_A": {"O": [1.21, 1.24, 1.42, 1.47, 1.5, 1.52]}, "contacts_from_the_film_to_the_electrode": [{"pair": "O–W", "per_nm2": 20.2, "shortest_and_mean_A": [2.02, 2.14]}, {"pair": "Ti–W", "per_nm2": 21.5, "shortest_and_mean_A": [2.84, 3.28]}], "the_film_is_reconstructed_here": "Its atoms under the outermost cations lie up to 0.6 Å from the bulk's sites.", "Bader_charge_of_the_electrode's_nearer_half_e_per_nm2": 4.27, "outermost_non-metals'_mean_Bader_charges_e": {"O": -1.2}, "search": "PET-MAD relaxed 192 structures, and DFT tried 4. In J/m² over the chosen one they had 0.05, 0.00, 0.04, 0.12 in r²SCAN+rVV10, roughly, and -0.00, 0.00, 0.05, 0.08 on PET-MAD."}}, "r²SCAN+rVV10_structure": {"formula": "O96Ti6Hf21Zr21W55", "cell_A": [[5.245, 0.0, 0.0], [0.005, 15.105, 0.0], [-0.905, 7.282, 31.684]], "only_these_atoms_are_printed": "those from 0.7 Å inside the outermost cations' planes to 3.7 Å outside", "atoms_x_y_z_A": "W 5.00 6.90 -2.74; W 2.67 5.55 -2.72; W 1.61 11.03 -2.61; W 3.73 0.07 -2.59; W 0.81 1.42 -2.59; W 3.94 12.39 -2.57; W 1.20 13.76 -2.57; W 2.06 8.24 -2.47; W 4.54 9.69 -2.43; W 3.13 2.76 -2.41; W 0.36 4.26 -2.41; O 3.77 13.79 -0.91; O 1.14 13.87 -0.52; O 1.92 8.24 -0.46; O 4.50 9.38 -0.43; O 0.51 4.24 -0.35; O 3.13 2.98 -0.31; Zr 2.43 0.22 -0.09; Zr 2.56 10.12 0.00; Hf 5.08 2.36 0.00; Hf 5.13 12.43 0.01; Zr 2.50 4.91 0.02; Hf 5.24 7.55 0.05; O 2.02 3.96 16.84; O 1.80 8.97 16.85; O 2.10 13.97 16.88; O 4.72 3.57 16.90; Ti 0.16 10.00 17.20; Ti 2.72 7.45 17.40; Ti 0.55 14.78 17.60; Ti 3.14 2.76 17.61; Ti 3.17 12.66 17.67; Ti 0.53 4.96 17.69; O 4.29 5.51 18.74; O 1.72 6.61 18.77; O 2.00 1.79 18.95; O 4.78 0.58 19.00; O 2.76 11.37 19.03; O 0.34 10.10 19.04; W 3.76 1.96 20.27; W 1.77 12.95 20.28; W 1.03 3.28 20.28; W 4.52 11.58 20.28; W 3.34 4.54 20.30; W 1.25 0.43 20.31; W 0.37 6.00 20.33; W 4.13 14.18 20.34; W 2.09 10.01 20.36; W 2.68 7.45 20.41; W 4.96 8.69 20.46"}}, "run_times": ["r²SCAN+rVV10 relaxation of the film's bulk crystal in VASP (12 atoms): 974 s on 32 vCPUs (AMD EPYC).", "r²SCAN+rVV10, PBEsol, LDA, RPBE, TASK band edges of the film's bulk crystal in VASP (12 atoms): 110 s on 32 vCPUs (AMD EPYC).", "HSE06 band edges of the film's bulk crystal in VASP (12 atoms): 2,856 s on 32 vCPUs (AMD EPYC).", "r²SCAN+rVV10 Berry phases and PBEsol optical permittivity of the film's bulk crystal in VASP (12 atoms): 1,084 s on 32 vCPUs (AMD EPYC).", "r²SCAN+rVV10 relaxation of an electrode's bulk crystal in VASP (2 atoms): 181 s on 16 vCPUs (AMD EPYC).", "search for an interface's structure with the learned potential PET-MAD, 4 runs (127 atoms): 578 to 904 s each on 32 vCPUs (AMD EPYC, Intel Xeon).", "first relaxation of a capacitor with the learned potential PET-MAD, 18 runs (163 to 199 atoms): 20 to 67 s each on 8 vCPUs (AMD EPYC, Intel Xeon).", "r²SCAN+rVV10 relaxation of a capacitor in VASP, with steps from PET-MAD, 19 runs (163 to 199 atoms): 1,349 to 7,338 s each on 32 vCPUs (AMD EPYC, Intel Xeon).", "r²SCAN+rVV10 single point of a capacitor in VASP, with Bader charges by critic2, 3 runs (199 atoms): 1,694 to 2,313 s each on 32 vCPUs (AMD EPYC).", "PBEsol, LDA, RPBE single points of a capacitor in VASP, 3 runs (199 atoms): 1,550 to 2,074 s each on 32 vCPUs (AMD EPYC).", "PBEsol single point of a capacitor in VASP, 3 runs (199 atoms): 1,440 to 2,415 s each on 32 vCPUs (AMD EPYC).", "r²SCAN+rVV10 single point of a capacitor with spin in VASP, 3 runs (199 atoms): 2,453 to 2,639 s each on 32 vCPUs (AMD EPYC).", "tighter r²SCAN+rVV10 single point of a capacitor with spin in VASP, 2 runs (199 atoms): 4,264 to 4,930 s each on 32 vCPUs (AMD EPYC, Intel Xeon).", "TASK single point of a capacitor in VASP, 3 runs (199 atoms): 1,588 to 2,384 s each on 32 vCPUs (AMD EPYC).", "r²SCAN+rVV10 band edges and Berry phase of a crystal that repeats the film's middle in VASP, 3 runs (12 atoms): 77 to 98 s each on 32 vCPUs (AMD EPYC)."]}